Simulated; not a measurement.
{"formula": "Na3CrF6", "space_group": "P2_1/c", "property": "a calculation that gave no result", "of": {"calculation": "magnetocrystalline anisotropy", "settings": {"functional": "r2SCAN", "self-consistent": false}}, "method": {"name": "magnetocrystalline anisotropy, for the crystal as relaxed in r²SCAN+U (U = 1 eV on Cr)", "program": "dft"}, "notes": ["The remaining notes are on the crystal's structure and ground state.", "In our tests on five chlorides and bromides, the gap in r²SCAN with a U was up to 1.5 eV too narrow. We have tested no fluoride, whose gap may be several eV too narrow.", "r²SCAN+U can choose the wrong magnetic order, or give one to a crystal that really has none."], "caution": "The crystal's structure or ground state is in some doubt; see the notes after the results.", "structure": {"cell": {"a": 5.43, "b": 5.697, "c": 9.495, "beta": 124.27}, "sites": [["Na", "2a", 0, 0, 0], ["Na", "4e", 0.2246, 0.0621, 0.7445], ["Cr", "2d", 0.5, 0, 0.5], ["F", "4e", 0.16, 0.1783, 0.4466], ["F", "4e", 0.2591, 0.7216, 0.4272], ["F", "4e", 0.3934, 0.0562, 0.2731]], "relaxed_in": "r²SCAN+U (U = 1 eV on Cr)", "starting_structure": "a measured one from the Crystallography Open Database"}, "ground_state": {"method": "r²SCAN+U", "program": "dft", "energy_above_hull_meV_per_atom": 0, "magnetic_order": "ferromagnetic", "kind_of_order_is_decided_in_this_method": false}, "notes_on_the_results": {"notes": ["The anisotropy is not settled, since second variation comes out unstable, and self-consistent runs alone aren't made for an order of so low a symmetry. The finest k-mesh has 40 points, with a smearing of 0.05 eV. An unstable response may be the method's fault, or the calculated collinear order may be no minimum.", "The remaining notes are on the crystal's structure and ground state.", "The magnetic order is undecided, since the lowest states are too close to rank with confidence.", "The gap depends on the order: in r²SCAN+U and on the same k-points, another state, with opposed spins and no net moment, has a gap that is 0.07 eV wider."]}, "run_times": {"this_calculation": ["r²SCAN single point with force-theorem magnetic anisotropy, stopped by an error, 3 runs (20 atoms, 40 k-points, spin-polarised): 32 to 49 s each on 16 vCPUs (AMD EPYC), summing to 1.9 min.", "r²SCAN single point (20 atoms, 40 k-points, spin-polarised): 36 s on 4 vCPUs (AMD EPYC).", "pymatgen, Ewald sums of magnetic dipoles: 1 s on 4 vCPUs (Intel Xeon).", "Together these used 33 vCPU-minutes."]}}